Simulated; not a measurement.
{"formula": "Co2As2O7", "space_group": "C2/m", "property": "orbital make-up of the electronic states", "method": {"name": "r²SCAN+U (U = 2.3 eV on Co), with Löwdin's projections of the states", "program": "our DFT code", "known_error": "In our tests on eleven compounds of Cr to Ni, VASP's U, which acts on other orbitals than our DFT code's, gave the d states 1 to 9 points more of the valence edge, in one made the lowest empty state another band's, and moved the d states' centre up by up to 0.4 eV and the anion's p down by up to 0.6 in the five where those were compared, while another choice of orbitals often changes a share by 10 to 60% of itself."}, "notes": ["Our DFT code projects the states on free atoms' orbitals, made orthogonal by Löwdin's method, and our own script averages over energy, so counts and shares are approximate.", "A shell's centre is the mean energy of the middle 80% of its filled states, over all its element's atoms, and its marks are the means around their 10% and 90% points. Its count includes its share of the bonds, so a formally empty shell has one too.", "What a shell has below the lowest energy that is counted, as in the 2s bands of N, O and F, is left out, so its count can be short.", "Energies are from the valence-band top, and states are counted down to −12 eV, or −17 for As 4s. A shell may have gaps between its marks, so its centre is a mean and needn't be a level. Weight in a distant band can pull a mark far out, and the centre too.", "The U lowers the filled states of the shell that it acts on and raises the empty ones, so these figures depend on its size.", "The shares of the highest filled and the lowest empty state are means over any states that are degenerate with them. Those within 0.3 eV can differ, since a flatter band nearby can outweigh that state.", "The remaining notes are on the crystal's structure and ground state.", "A real form can lie above another if it is made at high pressure or temperature. DFT can also misrank two forms, as r²SCAN puts rutile above anatase, and hcp Co above bcc.", "In our tests on oxides, the gap in r²SCAN with a U missed measured ones by 0.5 eV on average, and was about as often too wide as too narrow.", "r²SCAN+U can choose the wrong magnetic order, or give one to a crystal that really has none."], "caution": "Some of these results are doubtful; see the notes after them.", "values": {"filled_shells": {"Co 3d": {"electrons_per_atom": 7.1, "centre_eV": -2.35, "lower_mark_eV": -5.0, "upper_mark_eV": -0.2}, "As 4s": {"electrons_per_atom": 0.5, "centre_eV": -9.5, "lower_mark_eV": -11.1, "upper_mark_eV": -5.4}, "As 4p": {"electrons_per_atom": 1.2, "centre_eV": -5.77, "lower_mark_eV": -8.4, "upper_mark_eV": -2.9}, "O 2p": {"electrons_per_atom": 5.1, "centre_eV": -3.35, "lower_mark_eV": -7.0, "upper_mark_eV": -1.1}}, "shares_within_0.3_eV_of_the_valence_band_top_percent": {"Co 3d": 72, "O 2p": 26, "the rest": 2}, "shares_within_0.3_eV_of_the_conduction_band_bottom_percent": {"As 4s": 28, "O 2p": 16, "Co 3d": 2, "As 4p": 1, "the rest": 54}, "shares_of_the_highest_filled_state_percent": {"Co 3d": 71, "O 2p": 27, "the rest": 2}, "shares_of_the_lowest_empty_state_percent": {"As 4s": 28, "O 2p": 13, "the rest": 59}}, "structure": {"cell": {"a": 6.603, "b": 8.509, "c": 4.791, "beta": 102.37}, "sites": [["Co", "4g", 0, 0.3079, 0], ["As", "4i", 0.235, 0, 0.4045], ["O", "2c", 0, 0, 0.5], ["O", "4i", 0.399, 0, 0.726], ["O", "8j", 0.2371, 0.1649, 0.2132]], "relaxed_in": "r²SCAN+U (U = 2.3 eV on Co)", "starting_structure": "a calculated one from the Materials Project"}, "ground_state": {"method": "r²SCAN+U", "program": "our DFT code", "energy_above_hull_meV_per_atom": 22, "magnetic_order": "antiferromagnetic"}, "notes_on_the_results": {"notes": ["The rest of the states lies in shells that aren't named, such as most elements' outer s, or in no orbital, as between the atoms. At the conduction-band bottom it is so large that the named shells are a poor description. Most metals' empty p shells aren't projected on, so their neighbours' counts and shares take in part of that weight.", "The remaining notes are on the crystal's structure and ground state.", "Another structure of this formula, a measured one (COD 2104872) in space group P-1, lies 8 meV per atom below the crystal.", "The electrons with a U may settle in several states, and this is the lowest that a search found in this cell."]}, "run_times": {"this_property": ["Our DFT code, r²SCAN+U single point with density of states (22 atoms, 75 k-points, 726-point k-mesh for the density of states, spin-polarised): 44 s on 16 vCPUs (AMD EPYC)."]}}